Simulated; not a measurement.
{"formula": "Ba4Sr3Ca2", "space_group": "C2/m", "property": "magnetic moments under pressure", "method": {"name": "r²SCAN, from cells of slightly less and more volume with the shape and atoms relaxed, at 0 K", "program": "dft", "known_error": "In our tests of r²SCAN on three strongly magnetic metals, the net moment's fall with pressure was within 12% of the measured one in two of them, but three times too small in YFe₂, and in 29 crystals whose d ln m/d ln V was 1 or more, another meta-GGA found no magnetic order in half, and typically differed by a factor of two in the rest."}, "caution": "Some of these results are doubtful; see the notes after them.", "structure": {"cell": {"a": 22.549, "b": 4.39, "c": 10.813, "beta": 103.86}, "sites": [["Ba", "4i", 0.2581, 0, 0.3224], ["Ba", "4i", 0.4102, 0, 0.6637], ["Sr", "2a", 0, 0, 0], ["Sr", "4i", 0.0761, 0, 0.6773], ["Ca", "4i", 0.3326, 0, 0.0038]], "relaxed_in": "r²SCAN", "starting_structure": "a calculated one from the Alexandria database"}, "values": {"log_moment_slope_with_log_volume": null, "hydrostatic_bulk_modulus_GPa": null}, "ground_state": {"method": "r²SCAN", "program": "dft", "energy_above_hull_meV_per_atom": 12, "magnetic_order": "ferrimagnetic", "kind_of_order_is_decided_in_this_method": false}, "notes_on_the_results": {"notes": ["The moments end in another state, even with no strain, so the numbers that follow may be far off, and don't count as results. With 2% less and more volume (steps of 0.02 in ln V), and the shape and atoms relaxed, in the same magnetic order, the pressure changes by +0.22 and −0.21 GPa, which is a bulk modulus of 10.7 GPa. Each 1% of volume changes a by 0.31%, b by 0.31% and c by 0.37%, and the angles too. The integral of the spin density's size, which is 0.54 μB per atom, changes by +0.12% when squeezed and by −0.13% when stretched, so d ln m/d ln V is −0.06. The net moment changes by −0.012 and +0.012 μB per formula unit.", "A small strain leads to a lower energy, so the structure may be unstable, and these results are for it with its symmetry kept.", "The remaining notes are on the crystal's structure and ground state.", "The crystal's relaxation moved far from the starting structure.", "The magnetic order is undecided, since a rougher run with opposed spins, which are slight within the atomic spheres, ended near or below parallel spins and wasn't followed up. DFT often gives a metal weak moments that the real one lacks, so this one's may not be real."]}, "run_times": {"this_property": ["r²SCAN relaxation in a fixed cell, 9 runs (9 atoms, 192 k-points, spin-polarised): from 59 s (1 step) to 2.9 min (3 steps) on 16 vCPUs (Intel Xeon), summing to 17 min."]}}